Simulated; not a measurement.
{"formula": "LaBiAl2O6", "space_group": "Imm2", "property": "second-order optical susceptibility", "method": {"name": "r²SCAN perturbation theory to third order, for the electrons at low frequency with the ions held", "program": "The DFT code, with our own scripts for the figures over directions", "known_error": "In our tests on 17 crystals with gaps over 1.5 eV in r²SCAN, a main entry was typically 15% from the one measured with infrared light and at worst 3 times it, in NaNO₂, and small entries were far rougher."}, "notes": ["The response has local fields but no excitons, and keeps r²SCAN's own gap, which is about 4.7 eV on its k-mesh, though a mesh can miss the band edges.", "d is half of χ⁽²⁾, in Voigt's notation with x, y and z along a, b and c. Symmetry, and Kleinman's at low frequency, gives the entries that aren't listed, and all change sign in the inverted crystal.", "A powder's d is Kurtz and Perry's root mean square over orientations, which ignores phase matching. The largest d is a size, without its sign.", "Where a cation has a lone pair, as Pb, Bi and Sn can, r²SCAN can greatly overstate the polar distortion, as it did in PbTiO₃ and Sn₂P₂S₆.", "The tests that give the known error had no compound of Bi.", "The values leave out spin–orbit coupling.", "The remaining notes are on the crystal's structure and ground state.", "With spin–orbit coupling a gap in r²SCAN is usually too narrow, so it needn't be nearer the real one than the gap without."], "structure": {"cell": {"a": 5.377, "b": 7.542, "c": 5.423}, "sites": [["La", "2a", 0, 0, 0], ["Bi", "2b", 0, 0.5, 0.0525], ["Al", "4d", 0, 0.2464, 0.4907], ["O", "2a", 0, 0, 0.4446], ["O", "2b", 0, 0.5, 0.4931], ["O", "8e", 0.2455, 0.273, 0.2273]], "relaxed_in": "r²SCAN", "starting_structure": "a calculated one, made by putting other elements into a structure from the Materials Project or the Crystallography Open Database and relaxing it with the learned potential PET-OMat"}, "values": {"powder_d_pm_per_V": 5.01, "largest_d_with_pump_and_harmonic_polarised_alike_pm_per_V": 8.75, "light_polarised_for_that_d": "at θ = 52° from z and φ = 0° from x", "d_pm_per_V": {"d31": -7.16, "d33": -2.29, "d32": -0.44}, "refractive_indices_for_light_polarised": {"along a": 2.244, "along b": 2.232, "along c": 2.204}, "miller_ratio_pm_per_V": 0.081}, "ground_state": {"method": "r²SCAN", "program": "dft", "energy_above_hull_meV_per_atom": 34, "magnetic_order": "none"}, "notes_on_the_results": {"notes": ["Miller's ratio is the powder's d over the cube of the mean linear susceptibility. The run bounds its own numerical error at 0.01 pm/V in an entry of d.", "The remaining notes are on the crystal's structure and ground state.", "The crystal's relaxation began in space group Cm with 10 atoms in the primitive cell, and ended within 0.03 Å of the higher symmetry of space group Imm2.", "Without spin–orbit coupling, a wide gap in r²SCAN of an oxide of Bi is typically within about 10% of the measured edge of absorption."]}, "run_times": {"this_property": ["r²SCAN DFPT Raman tensors and χ⁽²⁾ with their ground state (10 atoms, 3×3×3 k-mesh, 6×6×6 k-mesh for the density and further k-points of its own for the field's response): 84 s on 16 vCPUs (Intel Xeon)."]}}